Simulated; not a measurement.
{"formula": "V12Sn3Si", "space_group": "Pmmm", "property": "electric field gradients and quadrupole couplings", "method": {"name": "r²SCAN", "program": "dft", "known_error": "In our tests on 74 crystals, none a known magnet or with a U, 83 quadrupole couplings lay typically 10% from the measured ones, but small ones can be far off, and in four salts with nearly degenerate d orbitals Fe's Mössbauer splittings were mostly 1.6 to 3 times too large."}, "notes": ["The gradients are for atoms at rest. Vzz is the tensor's principal value of largest size. A coupling is the size of eQVzz/h, for the isotope's tabulated quadrupole moment Q (Stone, IAEA, INDC(NDS)-0833, 2021). A site's number counts its element's sites in the structure's order.", "Spin–orbit coupling is left out, which can move the gradients at and beside Sn. In our tests it moved some heavy elements' by next to nothing, and Bi's in Bi₂Se₃ by over half.", "The gradients are those of the magnetic state, whose order, uneven filling of the orbitals or slight distortion can give a site a gradient or an asymmetry that the structure's symmetry forbids. Where it makes a site's atoms differ, the largest is given. An NQR line leaves out the hyperfine field of that order, which would split it.", "The remaining notes are on the crystal's structure and ground state.", "r²SCAN can give a metal moments that are too large, or that the real one lacks, and can choose the wrong order."], "caution": "Some of these results are doubtful; see the notes after them.", "values": {"sites": {"V1": {"Vzz_1e21_V_per_m2": 0.86, "asymmetry": 0.1, "Vzz_axis": "at 90° to its shortest bond (to V)", "isotope": "51V", "quadrupole_coupling_size_MHz": 1.08, "highest_NQR_line_MHz": 0.231}, "V2": {"Vzz_1e21_V_per_m2": -0.88, "asymmetry": 0.48, "Vzz_axis": "at 90° to its shortest bond (to V)", "isotope": "51V", "quadrupole_coupling_size_MHz": 1.11, "highest_NQR_line_MHz": 0.231}, "V3": {"Vzz_1e21_V_per_m2": -1.05, "asymmetry": 0.44, "Vzz_axis": "along c (towards a neighbouring V)", "isotope": "51V", "quadrupole_coupling_size_MHz": 1.33, "highest_NQR_line_MHz": 0.278}, "V4": {"Vzz_1e21_V_per_m2": -1.49, "asymmetry": 0.36, "Vzz_axis": "at 90° to its shortest bond (to V)", "isotope": "51V", "quadrupole_coupling_size_MHz": 1.87, "highest_NQR_line_MHz": 0.396}, "V5": {"Vzz_1e21_V_per_m2": 1.05, "asymmetry": 0.81, "Vzz_axis": "at 89° to its shortest bond (to V)", "isotope": "51V", "quadrupole_coupling_size_MHz": 1.32, "highest_NQR_line_MHz": 0.262}, "Sn1": {"Vzz_1e21_V_per_m2": 6.03, "asymmetry": 0.26}, "Sn2": {"Vzz_1e21_V_per_m2": -0.53, "asymmetry": 0.78}, "Si": {"Vzz_1e21_V_per_m2": -1.79, "asymmetry": 0.32}}}, "structure": {"cell": {"a": 4.893, "b": 4.91, "c": 9.78}, "sites": [["V", "2i", 0.2497, 0, 0], ["V", "2j", 0.2693, 0, 0.5], ["V", "2r", 0, 0.5, 0.128], ["V", "2r", 0, 0.5, 0.3826], ["V", "4v", 0.5, 0.2578, 0.2659], ["Sn", "1f", 0.5, 0.5, 0], ["Sn", "2q", 0, 0, 0.2529], ["Si", "1h", 0.5, 0.5, 0.5]], "relaxed_in": "r²SCAN", "starting_structure": "a calculated one, made by putting other elements into a structure from the Materials Project or the Crystallography Open Database and relaxing it with the learned potential PET-OMat"}, "ground_state": {"method": "r²SCAN", "program": "dft", "energy_above_hull_meV_per_atom": 34, "magnetic_order": "antiferromagnetic"}, "notes_on_the_results": {"notes": ["By Löwdin's projections, V3's d orbitals hold 4.01 electrons, and dxy + dx²−y² − (dxz + dyz)/2 − dz² is −0.10, with z along the axis of Vzz; V4's d orbitals hold 4.05 electrons, and dxy + dx²−y² − (dxz + dyz)/2 − dz² is +0.10, with z along the axis of Vzz; V5's d orbitals hold 4.04 electrons, and dxy + dx²−y² − (dxz + dyz)/2 − dz² is +0.09, with z along the axis of Vzz. These counts move charge from anions to cations, so they compare only between sites with like neighbours, and to about 0.03 electron. A positive imbalance makes Vzz more positive, but uneven p orbitals, which aren't counted, often outweigh it.", "At Sn1, Sn2 and Si, a coarser mesh of k-points may change the gradient by up to a quarter, or by 0.04 × 10²¹ V/m² where it is small.", "Where the asymmetry is near 1, Vzz's sign and axis say little."]}, "run_times": {"this_property": ["r²SCAN single point with electric field gradients, 2 runs (32 atoms, spin-polarised): 2.5 min (108 k-points) and 4.8 min (224 k-points) on 16 vCPUs (AMD EPYC).", "r²SCAN single point (32 atoms, 192 k-points, spin-polarised): 5.0 min on 16 vCPUs (AMD EPYC).", "Together these used 3.3 vCPU-hours."]}}